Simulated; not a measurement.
{"formula": "SrZrSb2", "space_group": "R-3m", "property": "Bader charges", "method": {"name": "r²SCAN+rVV10, with Bader's analysis of the density", "program": "our DFT code", "known_error": "In our tests on over 100 crystals, our DFT code's and VASP's mean charges of an element differed by 0.01 e in the median, and by about 0.3 e at most, in perchlorates, where our DFT code's match a calculation with all the electrons."}, "notes": ["A Bader charge is not an oxidation state: in a salt it's usually smaller, and in an alloy it also counts how the atoms share the space.", "Our own script averages the atoms' charges, and gives any maximum of the density on a bond between two like atoms of a non-metal or metalloid to those atoms.", "Electrons between the atoms, as in an electride, count as an atom's unless the density has a maximum there.", "The values leave out spin–orbit coupling."], "values": {"mean_charges_e": {"Sr": 1.37, "Zr": 1.61, "Sb": -1.49}, "mean_basin_volumes_Å3": {"Sr": 20.1, "Zr": 16.6, "Sb": 41.6}}, "structure": {"cell": {"a": 4.283, "c": 22.653}, "sites": [["Sr", "3a", 0, 0, 0], ["Zr", "3b", 0, 0, 0.5], ["Sb", "6c", 0, 0, 0.2384]], "relaxed_in": "r²SCAN+rVV10", "starting_structure": "a calculated one from the Alexandria database"}, "ground_state": {"method": "r²SCAN+rVV10", "program": "our DFT code", "energy_above_hull_meV_per_atom": 0, "magnetic_order": "none"}, "run_times": {"this_property": ["Our DFT code, r²SCAN+rVV10 single point with Bader charges (4 atoms, 2,048 k-points): 22 s on 4 vCPUs (AMD EPYC)."]}}